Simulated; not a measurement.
{"formula": "Zr2Pd3Cu", "space_group": "P4mm", "property": "surface energy and work function", "of": {"face": "(1 1 0)", "termination": "Zr2Pd3Cu, with Zr2Pd3Cu at 2.43 Å beneath it as cut"}, "method": {"name": "r²SCAN on a slab", "program": "dft", "known_error": "In our r²SCAN tests, work functions were 0.2 eV too low on average and up to 0.7 (37 faces of 16 crystals), and five elements' mean surface energies within 21% of measurement; compounds' are untested."}, "notes": ["The surface stress is rough: in our test on one face of a metal, it went from 0.8 to 1.9 N/m with the mesh and the thickness.", "The slab is bare and stoichiometric. A learned potential (PET-OMat) chose its cut and starting positions, from which r²SCAN relaxed it. A reconstruction may have been missed, and no other thickness was tried."], "structure": {"cell": {"a": 3.435, "c": 8.52}, "sites": [["Zr", "1a", 0, 0, 0], ["Zr", "1b", 0.5, 0.5, 0.4996], ["Pd", "1a", 0, 0, 0.3227], ["Pd", "1a", 0, 0, 0.6605], ["Pd", "1b", 0.5, 0.5, 0.8474], ["Cu", "1b", 0.5, 0.5, 0.17]], "relaxed_in": "r²SCAN", "starting_structure": "a calculated one from the Open Quantum Materials Database", "slab": {"atoms": 30, "thickness_A": 12.1, "surface_cell": {"a": 4.86, "b": 8.52, "gamma": 90.0}}}, "values": {"surface_energy_J_per_m2": 1.57, "work_function_eV": 4.12, "tensile_surface_stress_averaged_over_directions_N_per_m": 1.7, "outer_atoms_move_out_from_slab_middle_A": {"Zr": -0.01, "Pd": {"least": -0.23, "greatest": -0.07}, "Cu": -0.09}}, "ground_state": {"method": "r²SCAN", "program": "dft", "energy_above_hull_meV_per_atom": 0, "magnetic_order": "none"}, "notes_on_the_results": {"notes": ["The cut breaks 14.5 Zr–Pd (2.75 to 2.86 Å), 9.7 Zr–Zr (3.43 Å), 4.8 Pd–Cu (2.76 Å), 4.8 Pd–Pd (2.90 Å) and 4.8 Zr–Cu (2.83 Å) bonds per nm², for the two new faces together."]}, "run_times": {"this_property": ["The learned potential PET-OMat, first guess at the structure, which DFT may not use (6 atoms): 8 s on 4 vCPUs (Intel Xeon).", "The learned potential PET-OMat, screening and relaxations of candidate slabs, 3 runs (at most 112 atoms): from 21 s (1 face) to 2.3 min (14 faces) on 16 vCPUs, summing to 3.6 min.", "r²SCAN relaxation in a fixed cell (30 atoms, 40 k-points, cell with vacuum, 4 steps): 64 s on 16 vCPUs (AMD EPYC).", "r²SCAN single point (30 atoms, 84 k-points, cell with vacuum): 72 s on 16 vCPUs (AMD EPYC).", "r²SCAN single point, 2 runs (6 atoms): 83 s (2,268 k-points) and 87 s (2,048 k-points) on 4 vCPUs.", "r²SCAN relaxation in a fixed cell, 3 runs (cell with vacuum): from 14 s (12 atoms, 121 k-points, 4 steps) to 3.2 min (60 atoms, 33 k-points, 5 steps) on 16 vCPUs (Intel Xeon), summing to 5.9 min.", "r²SCAN single point, 2 runs: 91 s (12 atoms, 256 k-points, cell with vacuum) and 1.8 min (6 atoms, 2,128 k-points) on 4 vCPUs (Intel Xeon).", "r²SCAN single point, 3 runs: from 73 s (12 atoms, 1,216 k-points) to 5.9 min (60 atoms, 64 k-points, cell with vacuum) on 16 vCPUs (Intel Xeon), summing to 9.4 min.", "Together these used 6.1 vCPU-hours.", "These runs were for 4 cuts of its faces together."]}}